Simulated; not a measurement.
{"formula": "Sc2ZnAl2", "space_group": "P4/mbm", "property": "orbital make-up of the electronic states", "method": {"name": "r²SCAN, with Löwdin's projections of the states", "program": "our DFT code", "known_error": "In our tests on 61 crystals, our DFT code and VASP agreed within 0.05 eV on a centre and 1 point on a share nine times in ten, but another choice of orbitals often changes a share by 10 to 60% of itself, and typically moves a centre by 0.1 eV, or by 0.3 for an early metal's d and 0.7 for a metal's p."}, "notes": ["Our DFT code projects the states on free atoms' orbitals, made orthogonal by Löwdin's method, and our own script averages over energy, so counts and shares are approximate.", "A shell's centre is the mean energy of the middle 80% of its filled states, over all its element's atoms, and its marks are the means around their 10% and 90% points. Its count includes its share of the bonds, so a formally empty shell has one too.", "In our tests against measurement (in arXiv:1505.05245 and arXiv:2007.11150), r²SCAN put the d states of Zn and Cd 1.6 to 3.2 eV too high.", "Energies are from the Fermi level, and states are counted down to −17 eV. A shell may have gaps between its marks, so its centre is a mean and needn't be a level. Weight in a distant band can pull a mark far out, and the centre too.", "Densities of states are of both spins, and are converged to about 5%, except beside narrow peaks and in dips. Those at the Fermi level are averaged over about 0.1 eV, so beside a steep edge they take in its tail.", "The rest of the states lies in shells that aren't named, such as most elements' outer s, or in no orbital, as between the atoms. Most metals' empty p shells aren't projected on, so their neighbours' counts and shares take in part of that weight.", "The d shell of Sc is wide enough to take in part of the neighbours' states, so its weight in the filled states and at the Fermi level can be too high."], "values": {"filled_shells": {"Sc 3d": {"electrons_per_atom": 1.9, "centre_eV": -1.24, "lower_mark_eV": -4.3, "upper_mark_eV": -0.2}, "Zn 3d": {"electrons_per_atom": 9.9, "centre_eV": -7.38, "lower_mark_eV": -7.7, "upper_mark_eV": -7.1}, "Al 3p": {"electrons_per_atom": 2.7, "centre_eV": -2.51, "lower_mark_eV": -6.2, "upper_mark_eV": -0.7}}, "states_at_the_fermi_level_per_eV_per_atom": 0.38, "mean_states_per_eV_per_atom_in_ranges_from_the_fermi_level": {"−1.5 to 0 eV": 0.72, "−0.3 to 0 eV": 0.52, "0 to 0.3 eV": 0.33, "0 to 1.5 eV": 0.46}, "shares_at_the_fermi_level_percent": {"Sc 3d": 66, "Al 3p": 20, "Zn 3d": 1, "the rest": 14}, "states_at_the_fermi_level_per_eV_per_atom_of_its_element": {"Sc 3d": 0.63, "Zn 3d": 0.01, "Al 3p": 0.19}}, "structure": {"cell": {"a": 6.563, "c": 4.417}, "sites": [["Sc", "4g", 0.1666, 0.6666, 0], ["Zn", "2b", 0, 0, 0.5], ["Al", "4h", 0.3615, 0.8615, 0.5]], "relaxed_in": "r²SCAN", "starting_structure": "a calculated one from the Alexandria database"}, "ground_state": {"method": "r²SCAN", "program": "our DFT code", "energy_above_hull_meV_per_atom": 63, "magnetic_order": "none"}, "notes_on_the_results": {"notes": ["Within 1.5 eV of the Fermi level the density of states, per eV and atom and averaged over about 0.1 eV, is highest (0.92) at −0.50 eV. It stays above half of that from −1.68 to −0.12 eV, which reaches beyond those 1.5 eV. Within 1.5 eV of the Fermi level it is lowest (0.30) at +0.15 eV."]}, "run_times": {"this_property": ["Our DFT code, r²SCAN single point with density of states (10 atoms, 288 k-points, 1,500-point k-mesh for the density of states): 16 s on 16 vCPUs (Intel Xeon)."]}}